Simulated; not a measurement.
{"formula": "CsK2PdF5", "space_group": "P4/mbm", "property": "electronic permittivity and Born charges", "method": {"name": "HSE06 perturbation theory, with the ions held, on the structure from r²SCAN", "program": "dft", "known_error": "In our tests of HSE06 on 19 crystals without moments, the electronic permittivity was typically 2% from the measured one, and at worst 35% too low."}, "notes": ["The indices and the reflectance, at normal incidence, hold well below the gap and above the vibrations, and the polarisability is by Clausius and Mossotti's relation. A single permittivity is a mean over directions, and the single index and the reflectance follow from the mean electronic permittivity. The principal indices are listed lowest first, and the birefringence is their spread.", "Tensors have x along a and y in the plane of a and b, and a Born tensor is that of the atom at its site's listed position, with a row for each direction of the field. An element's sites are numbered in the structure's order.", "The structure's stability wasn't tested in HSE06.", "The remaining notes are on the crystal's structure and ground state.", "In our tests on compounds of Rh, Ir, Pd, Pt or Au with oxygen or a halogen, the gap in r²SCAN was typically 30 to 50% narrower than HSE06's, which may itself be too wide."], "structure": {"cell": {"a": 7.317, "c": 6.211}, "sites": [["Cs", "2a", 0, 0, 0], ["K", "4h", 0.1753, 0.6753, 0.5], ["Pd", "2d", 0, 0.5, 0], ["F", "2b", 0, 0, 0.5], ["F", "8k", 0.3681, 0.8681, 0.2269]], "relaxed_in": "r²SCAN", "starting_structure": "a calculated one from the Materials Project"}, "values": {"electronic_permittivity": 2.27, "refractive_index": 1.51, "principal_refractive_indices": [1.503, 1.503, 1.516], "birefringence": 0.014, "reflectance_below_the_gap": 0.041, "electronic_polarisability_Å3_per_formula_unit": 11.8, "electronic_permittivity_tensor": [[2.26, 0, 0], [0, 2.26, 0], [0, 0, 2.3]], "born_charges_e": [{"site": "Cs", "mean": 1.31, "tensor": [[1.31, -0.05, 0], [0.05, 1.31, 0], [0, 0, 1.3]]}, {"site": "K", "mean": 1.24, "tensor": [[1.21, 0.04, 0], [0.04, 1.21, 0], [0, 0, 1.3]]}, {"site": "Pd", "mean": 1.51, "tensor": [[1.19, -0.95, 0], [-0.95, 1.19, 0], [0, 0, 2.16]]}, {"site": "F1", "mean": -1.22, "tensor": [[-1.14, 0.06, 0], [-0.06, -1.14, 0], [0, 0, -1.38]]}, {"site": "F2", "mean": -1.02, "tensor": [[-0.94, -0.2, 0.32], [-0.2, -0.94, 0.32], [0.33, 0.33, -1.17]]}]}, "ground_state": {"method": "r²SCAN", "program": "dft", "energy_above_hull_meV_per_atom": 0, "magnetic_order": "none"}, "run_times": {"this_property": ["HSE06 single point (18 atoms, 3×3×3 k-mesh): 16 s on 16 vCPUs (AMD EPYC).", "HSE06 DFPT permittivity and Born charges with their ground state (18 atoms, 3×3×3 k-mesh, further k-points of its own for the field's response): 59 s on 32 vCPUs (AMD EPYC).", "Together these used 36 vCPU-minutes."]}}